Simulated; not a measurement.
{"formula": "Zr6PdSn2", "space_group": "P-62m", "property": "orbital make-up of the electronic states", "method": {"name": "r²SCAN, with Löwdin's projections of the states", "program": "our DFT code", "known_error": "In our tests on 61 crystals, our DFT code and VASP agreed within 0.05 eV on a centre and 1 point on a share nine times in ten, but another choice of orbitals often changes a share by 10 to 60% of itself, and typically moves a centre by 0.1 eV, or by 0.3 for an early metal's d and 0.7 for a metal's p."}, "notes": ["Our DFT code projects the states on free atoms' orbitals, made orthogonal by Löwdin's method, and our own script averages over energy, so counts and shares are approximate.", "A shell's centre is the mean energy of the middle 80% of its filled states, over all its element's atoms, and its marks are the means around their 10% and 90% points. Its count includes its share of the bonds, so a formally empty shell has one too.", "Energies are from the Fermi level, and states are counted down to −12 eV, or −17 for Zr 4d, Sn 5s and Sn 5p. A shell may have gaps between its marks, so its centre is a mean and needn't be a level. Weight in a distant band can pull a mark far out, and the centre too.", "Densities of states are of both spins, and are converged to about 5%, except beside narrow peaks and in dips. Those at the Fermi level are averaged over about 0.1 eV, so beside a steep edge they take in its tail.", "The rest of the states lies in shells that aren't named, such as most elements' outer s, or in no orbital, as between the atoms. Most metals' empty p shells aren't projected on, so their neighbours' counts and shares take in part of that weight.", "These states are calculated without spin–orbit coupling, which would split Sn 5p."], "structure": {"cell": {"a": 8.016, "c": 3.575}, "sites": [["Zr", "3f", 0.402, 0, 0], ["Zr", "3g", 0.7455, 0, 0.5], ["Pd", "1a", 0, 0, 0], ["Sn", "2d", "1/3", "2/3", 0.5]], "relaxed_in": "r²SCAN", "starting_structure": "a calculated one from the Open Quantum Materials Database"}, "values": {"filled_shells": {"Zr 4d": {"electrons_per_atom": 3.0, "centre_eV": -1.47, "lower_mark_eV": -4.3, "upper_mark_eV": -0.2}, "Pd 4d": {"electrons_per_atom": 9.0, "centre_eV": -4.24, "lower_mark_eV": -4.6, "upper_mark_eV": -3.4}, "Sn 5s": {"electrons_per_atom": 1.3, "centre_eV": -7.82, "lower_mark_eV": -8.8, "upper_mark_eV": -5.0}, "Sn 5p": {"electrons_per_atom": 3.0, "centre_eV": -2.63, "lower_mark_eV": -4.3, "upper_mark_eV": -0.9}}, "states_at_the_fermi_level_per_eV_per_atom": 0.77, "mean_states_per_eV_per_atom_in_ranges_from_the_fermi_level": {"−1.5 to 0 eV": 1.07, "−0.3 to 0 eV": 1.07, "0 to 0.3 eV": 0.71, "0 to 1.5 eV": 0.79}, "shares_at_the_fermi_level_percent": {"Zr 4d": 81, "Sn 5p": 6, "Pd 4d": 2, "the rest": 11}, "states_at_the_fermi_level_per_eV_per_atom_of_its_element": {"Zr 4d": 0.93, "Pd 4d": 0.14, "Sn 5s": 0.01, "Sn 5p": 0.22}}, "ground_state": {"method": "r²SCAN", "program": "our DFT code", "energy_above_hull_meV_per_atom": 16, "magnetic_order": "none"}, "notes_on_the_results": {"notes": ["Within 1.5 eV of the Fermi level the density of states, per eV and atom and averaged over about 0.1 eV, is highest (1.57) at −0.70 eV. It stays above half of that from −1.23 to −0.03 eV. Within 1.5 eV of the Fermi level it is lowest (0.55) at −1.35 eV."]}, "run_times": {"this_property": ["Our DFT code, r²SCAN single point with density of states (9 atoms, 250 k-points, 1,800-point k-mesh for the density of states): 25 s on 16 vCPUs (AMD EPYC)."]}}